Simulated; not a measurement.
{"formula": "LaPt9In2", "space_group": "R-3m", "property": "relaxed structure and formation energy", "method": {"name": "r²SCAN", "program": "our DFT code", "known_error": "On alloys and other crystals with few anions or none in our tests, it missed measured formation enthalpies by 0.05 eV per atom and volumes by 1.5% on average. Its competing phases and elements may have used any of our builds. Put on one zero, their energies agreed within 0.13 meV per atom in nine of ten, but about one magnetic run in fifty ended in another state."}, "notes": ["A learned potential took the relaxation's first steps, and DFT finished it. No distortion of lower symmetry was looked for, except any that an order of spins or orbitals brings, so the crystal may be unstable against one.", "The values with spin–orbit coupling rest on a further run, with no atom moved. All the others leave it out. In our tests on six compounds, our DFT code and VASP differed by 0.01 eV per atom on average in the coupling's effect on the formation energy.", "The hull is built from a list of measured and predicted phases of these elements, in the same method. Most of those were relaxed by a learned potential and then loosely by DFT, which in a few left the potential's cell as it was.", "In our tests the cohesive energies of 22 transition metals missed by 0.4 eV per atom on average, and a compound carries its elements' errors in proportion.", "The states at the Fermi level are averaged over about 0.1 eV.", "A label such as Pt1 counts that element's sites, in the structure's order.", "The formation energy is relative to double hcp La, fcc Pt and tetragonal In."], "values": {"formation_energy_eV_per_atom": -0.568, "energy_above_hull_meV_per_atom": 105, "cohesive_energy_eV_per_atom": 5.56, "band_gap_eV": 0.0, "states_at_fermi_level_per_eV_per_atom": 0.5, "unenhanced_sommerfeld_coefficient_mJ_per_K2_per_mol_of_atoms": 1.19, "density_g_per_cm3": 16.1, "volume_Å3_per_atom": 18.26, "magnetic_order": "none", "formation_energy_with_spin_orbit_eV_per_atom": -0.541, "band_gap_with_spin_orbit_eV": 0.0, "states_at_fermi_level_with_spin_orbit_per_eV_per_atom": 0.56, "dimensions_of_bonding": 3, "is_polar": false, "nearest_neighbours_Å": {"Pt–Pt": 2.62, "Pt–In": 3.07, "La–Pt": 3.13}, "neighbours": {"La": "18 Pt (6 at 3.13 and 12 at 3.50 Å) and 2 In at 3.67 Å", "Pt1": "6 Pt at 2.62 Å and 6 In at 3.19 Å [icosahedron]", "Pt2": "9 Pt (3 at 2.70, 3 at 2.73 and 3 at 3.13 Å) and 3 La at 3.13 Å", "Pt3": "7 Pt at 2.62 to 2.75 Å, 3 In (2 at 3.07 and 1 at 3.13 Å) and 2 La at 3.50 Å [icosahedron]", "In": "12 Pt (6 at 3.07, 3 at 3.13 and 3 at 3.19 Å), 3 In at 3.38 Å and 1 La at 3.67 Å"}, "lowest_mixture_of_other_formulas": [{"formula": "LaPt5", "space_group": "P6/mmm", "share_of_atoms": 0.5, "formation_energy_eV_per_atom": -0.83, "structure_is_from": "the Materials Project"}, {"formula": "Pt3In2", "space_group": "P6_3/mmc", "share_of_atoms": 0.278, "formation_energy_eV_per_atom": -0.583, "structure_is_from": "the Materials Project"}, {"formula": "Pt3In", "space_group": "Pm-3m", "share_of_atoms": 0.222, "formation_energy_eV_per_atom": -0.433, "structure_is_from": "the Materials Project"}], "energy_above_that_mixture_meV_per_atom": 105}, "structure": {"cell": {"a": 5.421, "c": 25.827}, "sites": [["La", "3a", 0, 0, 0], ["Pt", "3b", 0, 0, 0.5], ["Pt", "6c", 0, 0, 0.3333], ["Pt", "18h", 0.1641, 0.8359, 0.2474], ["In", "6c", 0, 0, 0.142]], "relaxed_in": "r²SCAN", "before_relaxation": {"source": "a calculated one from the Alexandria database", "space_group": "R-3m", "cell": {"a": 5.463, "c": 26.015}, "sites": [["La", "3a", 0, 0, 0], ["Pt", "3b", 0, 0, 0.5], ["Pt", "6c", 0, 0, 0.3334], ["Pt", "18h", 0.1642, 0.8358, 0.2478], ["In", "6c", 0, 0, 0.1414]]}}, "notes_on_the_results": {"notes": ["Another structure of this formula, one built by analogy with a form of LaNi₉In₂, in space group P4/mbm, lies 42 meV per atom above the crystal.", "No lower state came from starting with parallel spins."]}, "run_times": {"relaxation_and_ground_state": ["The learned potential PET-MAD, first guess at the structure, which DFT may not use (12 atoms): 10 s on 4 vCPUs (AMD EPYC).", "Our DFT code, r²SCAN single point, 5 runs (12 atoms): from 16 s (196 k-points, light settings) to 40 s (500 k-points) on 4 vCPUs (Intel Xeon), summing to 2.2 min.", "Our DFT code, r²SCAN relaxation, 2 runs (12 atoms): 19 s (196 k-points, 5 steps) and 30 s (500 k-points, 4 steps) on 16 vCPUs (Intel Xeon).", "Our DFT code, r²SCAN single point with band energies (12 atoms, 242 k-points, bands at 150 k-points): 26 s on 16 vCPUs (Intel Xeon).", "Our DFT code, r²SCAN single point with density of states (12 atoms, 108 k-points, 864-point k-mesh for the density of states): 8 s on 16 vCPUs (AMD EPYC).", "Our DFT code, r²SCAN+SOC single point with density of states (12 atoms, 108 k-points, 864-point k-mesh for the density of states): 38 s on 16 vCPUs (Intel Xeon).", "Together these used 42 vCPU-minutes."]}}